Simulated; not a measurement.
{"formula": "Zr2VPd9", "space_group": "P4/mmm", "property": "Bader charges", "method": {"name": "r²SCAN, with Bader's analysis of the density", "program": "our DFT code", "known_error": "In our tests on over 100 crystals, our DFT code's and VASP's mean charges of an element differed by 0.01 e in the median, and by about 0.3 e at most, in perchlorates, where our DFT code's match a calculation with all the electrons."}, "notes": ["Sites are numbered by element in the order of the structure's list, and are given only where an element's atoms differ by 0.05 e or more.", "A Bader charge is not an oxidation state: in a salt it's usually smaller, and in an alloy it also counts how the atoms share the space.", "Our own script averages the atoms' charges, and gives any maximum of the density on a bond between two like atoms of a non-metal or metalloid to those atoms.", "Electrons between the atoms, as in an electride, count as an atom's unless the density has a maximum there.", "The remaining notes are on the crystal's structure and ground state.", "r²SCAN can give a metal moments that are too large, or that the real one lacks, and can choose the wrong order."], "caution": "The crystal's structure or ground state is in some doubt; see the notes after the results.", "structure": {"cell": {"a": 3.968, "c": 11.864}, "sites": [["Zr", "2g", 0, 0, 0.3284], ["V", "1a", 0, 0, 0], ["Pd", "1c", 0.5, 0.5, 0], ["Pd", "2e", 0, 0.5, 0.5], ["Pd", "2h", 0.5, 0.5, 0.3317], ["Pd", "4i", 0, 0.5, 0.1624]], "relaxed_in": "r²SCAN", "starting_structure": "a calculated one from the Alexandria database"}, "values": {"mean_charges_e": {"Zr": 1.81, "V": 1.25, "Pd": -0.54}, "charges_of_unlike_sites_e": {"Pd1": -0.43, "Pd2": -0.58, "Pd3": -0.59, "Pd4": -0.52}, "mean_basin_volumes_Å3": {"Zr": 12.4, "V": 10.6, "Pd": 16.8}}, "ground_state": {"method": "r²SCAN", "program": "our DFT code", "energy_above_hull_meV_per_atom": 3, "magnetic_order": "antiferromagnetic", "kind_of_order_is_decided_in_this_method": false}, "notes_on_the_results": {"notes": ["The remaining notes are on the crystal's structure and ground state.", "The magnetic order is undecided, since the lowest states are too close to rank with confidence."]}, "run_times": {"this_property": ["Our DFT code, r²SCAN single point with Bader charges (24 atoms, 324 k-points, spin-polarised): 2.4 min on 16 vCPUs (AMD EPYC)."]}}